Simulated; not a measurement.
{"formula": "La5ON4", "space_group": "Immm", "property": "electric field gradients and quadrupole couplings", "method": {"name": "r²SCAN", "program": "dft", "known_error": "In our tests on 74 crystals, 83 quadrupole couplings of various elements lay typically 10% from the measured ones, and within 25% four times in five, though small ones can be far off."}, "notes": ["The gradients are for atoms at rest. Vzz is the tensor's principal value of largest size. A coupling is the size of eQVzz/h, for the isotope's tabulated quadrupole moment Q (Stone, IAEA, INDC(NDS)-0833, 2021). A site's number counts its element's sites in the structure's order.", "At La1, La2, La3 and O, a coarser mesh of k-points may change the gradient by up to a quarter, or by 0.04 × 10²¹ V/m² where it is small."], "caution": "Some of these results are doubtful; see the notes after them.", "values": {"sites": {"La1": {"Vzz_1e21_V_per_m2": 15.9, "asymmetry": 0.14, "isotope": "139La", "quadrupole_coupling_size_MHz": 79.4, "highest_NQR_line_MHz": 17.0}, "La2": {"Vzz_1e21_V_per_m2": 3.31, "asymmetry": 0.92, "isotope": "139La", "quadrupole_coupling_size_MHz": 16.5, "highest_NQR_line_MHz": 3.21}, "La3": {"Vzz_1e21_V_per_m2": -6.35, "asymmetry": 0.61, "isotope": "139La", "quadrupole_coupling_size_MHz": 31.7, "highest_NQR_line_MHz": 6.51}, "O": {"Vzz_1e21_V_per_m2": -0.37, "asymmetry": 0.55, "isotope": "17O", "quadrupole_coupling_size_MHz": 0.231, "highest_NQR_line_MHz": 0.066}, "N1": {"Vzz_1e21_V_per_m2": 0.18, "asymmetry": 0.89, "Vzz_axis": "along b (towards a neighbouring La)", "isotope": "14N", "quadrupole_coupling_size_MHz": 0.088, "highest_NQR_line_MHz": 0.086}, "N2": {"Vzz_1e21_V_per_m2": -0.15, "asymmetry": 0.67, "Vzz_axis": "along a", "isotope": "14N", "quadrupole_coupling_size_MHz": 0.076, "highest_NQR_line_MHz": 0.069}}}, "structure": {"cell": {"a": 3.726, "b": 5.265, "c": 18.659}, "sites": [["La", "2a", 0, 0, 0], ["La", "4i", 0, 0, 0.1998], ["La", "4i", 0, 0, 0.3973], ["O", "2d", 0.5, 0, 0.5], ["N", "4j", 0.5, 0, 0.0979], ["N", "4j", 0.5, 0, 0.3045]], "relaxed_in": "r²SCAN", "starting_structure": "a calculated one from the Alexandria database"}, "ground_state": {"method": "r²SCAN", "program": "dft", "energy_above_hull_meV_per_atom": 2, "magnetic_order": "none"}, "notes_on_the_results": {"notes": ["By Löwdin's projections, N1's p orbital along the axis of Vzz holds 1.38 electrons, and the two across it 1.38 each on average; N2's p orbital along the axis of Vzz holds 1.38 electrons, and the two across it 1.38 each on average. These counts move charge from anions to cations, so they compare only between sites with like neighbours, and to about 0.03 electron. In our tests an imbalance of under 0.2 electron followed the gradient poorly.", "Where the asymmetry is near 1, Vzz's sign and axis say little."]}, "run_times": {"this_property": ["r²SCAN single point with electric field gradients, 2 runs (10 atoms): 11 s (1,200 k-points) and 22 s (2,592 k-points) on 16 vCPUs (AMD EPYC).", "r²SCAN single point (10 atoms, 480 k-points): 32 s on 4 vCPUs (AMD EPYC).", "Together these used 11 vCPU-minutes."]}}